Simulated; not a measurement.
{"formula": "C4H10O3S", "space_group": "P2_1/c", "property": "effective masses", "method": {"name": "r²SCAN+rVV10 without spin–orbit coupling or phonons, as the bare bands' conductivity masses, averaged over each edge's carriers at 300 K", "program": "The DFT code and BoltzTraP2 26.3.1"}, "notes": ["A carrier's mass is the harmonic mean over directions.", "The distance to the next band is the least at one k-point, among the states within 0.1 eV of the edge.", "Values are capped at 50 mₑ. A heavier mass is only rough, and the interpolation's noise can make it far too light.", "Coordinates of k are in the reciprocal axes of the conventional cell.", "The remaining notes are on the crystal's structure and ground state.", "In a crystal of molecules, the gap in r²SCAN+rVV10 was typically 35 to 45% narrower than by G₀W₀ in our tests."], "caution": "Some of these results are doubtful; see the notes after them.", "values": {"electron_mass_mₑ": 1.8, "electron_masses_by_direction_mₑ": {"at 8° from the normal to the bc plane": 1.0, "along b": 2.8, "at 8° from c": 3.1}, "electron_density_of_states_mass_mₑ": 1.9, "effective_density_of_conduction_states_at_300_K_per_cm3": 6.5e+19, "conduction_bottom_at": "zone-boundary point k = (0.5, 0, 0)", "distance_to_the_next_conduction_band_eV": 0.03, "hole_mass_mₑ": 9.9, "hole_masses_by_direction_mₑ": {"along b": 4.2, "at 16° from a": 19, "at 16° from the normal to the ab plane": "over 50"}, "hole_density_of_states_mass_mₑ": 11, "effective_density_of_valence_states_at_300_K_per_cm3": 9.5e+20, "valence_top_at": "zone-boundary point k = (0, 0.5, 0)", "distance_to_the_next_valence_band_eV": 0.0}, "structure": {"cell": {"a": 10.969, "b": 4.669, "c": 14.166, "beta": 123.43}, "sites": [["C", "4e", 0.0124, 0.22, 0.1353], ["C", "4e", 0.1407, 0.6945, 0.9019], ["C", "4e", 0.4285, 0.6704, 0.0608], ["C", "4e", 0.4346, 0.246, 0.8279], ["H", "4e", 0.0387, 0.1946, 0.5764], ["H", "4e", 0.0881, 0.1821, 0.7184], ["H", "4e", 0.1005, 0.6409, 0.6311], ["H", "4e", 0.1544, 0.4624, 0.9119], ["H", "4e", 0.1674, 0.7288, 0.3424], ["H", "4e", 0.3451, 0.1153, 0.3139], ["H", "4e", 0.3441, 0.6182, 0.2548], ["H", "4e", 0.4061, 0.0585, 0.5588], ["H", "4e", 0.4366, 0.7296, -0.0102], ["H", "4e", 0.448, 0.2156, 0.2576], ["O", "4e", 0.0218, 0.5829, 0.6404], ["O", "4e", 0.2381, 0.7348, 0.1192], ["O", "4e", 0.4036, 0.5462, 0.3327], ["S", "4e", 0.2706, 0.6393, 0.5359]], "relaxed_in": "r²SCAN+rVV10", "starting_structure": "a measured one from the Crystallography Open Database"}, "ground_state": {"method": "r²SCAN+rVV10", "program": "dft", "energy_above_hull_meV_per_atom": 179, "magnetic_order": "none"}, "notes_on_the_results": {"notes": ["Holes, whose edge lies at the zone-boundary point k = (0, 0.5, 0): 4.15 mₑ along b, 19.2 at 16° from a and 88 at 16° from the normal to the ab plane, with a harmonic mean of 9.85. Their density-of-states mass, with all bands and valleys, is 11.3 mₑ. Two bands meet at the edge, to within 5 meV."], "on_the_method": {"known_error": "We have no test on crystals of molecules or on bands as narrow as its holes', whose masses depend strongly on the functional, and whose real carriers often hop as small polarons."}}, "run_times": {"this_property": ["r²SCAN+rVV10 single point with band energies, 7 runs (72 atoms, 16 k-points): from 10 s (bands at 5 k-points) to 92 s (bands at 320 k-points) on 16 vCPUs, summing to 4.8 min.", "BoltzTraP2, band interpolation and Boltzmann transport (72 atoms, 9 bands, 471 irreducible k-points): 16 s on 4 vCPUs (AMD EPYC).", "Together these used 78 vCPU-minutes."]}}